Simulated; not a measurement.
{"guest": "N", "face": "ZrSi₂(021)", "about": "N in place of Zr, from the face inwards. That bears on whether it gathers at the face of a growing film of ZrSi2, or is buried in it. The face was cut from the crystal with a = 3.70, b = 14.79, c = 3.67 Å, with Si outermost.", "method": "Plane-wave PAW DFT in VASP 6.6.1, with its usual datasets at 450 eV. rev-vdW-DF2 made the structures, from the proposals of the learned potential PET-MAD. RPBE, BEEF-vdW and r²SCAN+rVV10 are single points on those, with all lengths scaled to each one's own lattice. The face is an ideal one, in a small cell with no other defect, and energies are electronic unless they say otherwise. The slab is Zr16Si32, 12.2 Å thick with its lowest 16 atoms held, in a cell of 0.61 nm² by 25.7 Å. Its k-mesh is 3×3 for structures and 4×5 shifted for energies, which are extrapolated from a Gaussian smearing of 0.2 eV, and have a dipole correction. The slab's runs have no spin, and each state was tested for a magnet from one start in rev-vdW-DF2. Against rev-vdW-DF2's, lengths are +0.7% in RPBE, +0.0% in BEEF-vdW, -0.2% in r²SCAN+rVV10. The guest is counted from NH3 less 3/2 H2, in the gas, and the atom that it replaces from solid Zr, which needn't be in equilibrium with this compound.", "search": "One Zr atom was replaced in each of 3 of its planes. At each site, PET-MAD relaxed 32 starts up to 1.5 Å off the site, and DFT the lowest one or two that stayed within 2.4 Å of it and left the other atoms on theirs. Any structure in which whole planes of the film had slid was set aside, even if lower, since these values are for the unfaulted film. The guest may be lower between the atoms, on top of the face, or where a neighbour has filled the site, none of which is sought here, and nor is any barrier.", "known_errors": ["Our check against measurements, mostly quoted ones, had only lone atoms in pure metals, with no halogen and only two on a lattice site. It added the interstitials' zero-point energies. For the deepest H's energy against the enthalpy of solution in the bulk, in 14 cases (H), rev-vdW-DF2 was off by a mean 0.11 eV (24% of their mean size), and by 21% in the changes between them, which met our mark. The first figure is 42% in RPBE, 52% in BEEF-vdW and 23% in r²SCAN+rVV10. For the face's state against the deepest, beside the enthalpy of segregation, in 15 cases (C, S, Si and H), rev-vdW-DF2 was off by a mean 0.29 eV (23% of their mean size), and by 56% in the changes between them, which missed our mark. The first figure is 25% in RPBE, 25% in BEEF-vdW and 30% in r²SCAN+rVV10. Those on a lattice site were off by 0.70 eV (50%) and 0.75 eV (79%), against measurements that we had marked beforehand as weak.", "In random samples, the differences between a case's states and tops moved by a mean 0.01 eV (1% of their mean size) and at most 0.10 eV, in 174 cases, with two more k-points each way in rev-vdW-DF2. Lone atoms' formation energies then moved by a mean 0.01 eV (1% of their mean size) and at most 0.14 eV, in 171 cases. The Bader charges' grid wasn't tested.", "Our DFT code, a second code with its own datasets, differed on the energies between states and tops by a mean 0.02 eV (1% of their mean size) and at most 0.14 eV, in 122 cases, and in r²SCAN+rVV10 by a mean 0.02 eV (1% of their mean size) and at most 0.15 eV, in 122 cases. It didn't repeat the formation energies.", "On lattice sites, a larger slab moved those differences in rev-vdW-DF2 by a mean 0.11 eV (13% of their mean size) and at most 0.53 eV, in 18 cases, and the formation energies by a mean 0.09 eV (5% of their mean size) and at most 0.59 eV, in 20 cases.", "Between the atoms, a larger slab moved those differences in rev-vdW-DF2 by a mean 0.08 eV (4% of their mean size) and at most 0.37 eV, in 9 cases, and the formation energies by a mean 0.05 eV (4% of their mean size) and at most 0.20 eV, in 9 cases.", "With three times the starts, on the same potential, 1 of 119 states and 1 of 15 tops were new or over 0.05 eV lower."], "sites": [{"site_under_the_outermost_atoms_Å": 1.1, "the_guest_lies": "beside or over the vacancy, rather than in it", "formation_energy_eV": {"rev-vdW-DF2": 3.25, "RPBE": 3.6, "BEEF-vdW": 3.36, "r²SCAN+rVV10": 3.7, "range": "0.45 eV, 13% of their mean size", "signs": "agree"}, "energy_over_that_at_4.6_Å_eV": {"rev-vdW-DF2": -1.17, "RPBE": -1.18, "BEEF-vdW": -1.26, "r²SCAN+rVV10": -1.05, "range": "0.21 eV, 18% of their mean size", "signs": "agree"}, "in_rev-vdW-DF2": {"move_off_the_site_Å": 2.39, "height_over_the_clean_face's_outermost_atoms_Å": 0.29, "nearest_neighbours_Å": {"Si": [1.73, 1.73], "Zr": [2.2]}, "bader_charge_e": -2.0, "largest_move_of_a_film_atom_Å": 0.35, "it_and_its_neighbours_Å": "N 0.00 0.00 0.29; Si -0.06 -1.71 0.06; Si -0.75 1.54 0.05; Zr 1.49 0.32 -1.30"}}, {"site_under_the_outermost_atoms_Å": 4.3, "the_guest_lies": "beside or over the vacancy, rather than in it", "formation_energy_eV": {"rev-vdW-DF2": 3.98, "RPBE": 4.34, "BEEF-vdW": 4.2, "r²SCAN+rVV10": 4.29, "range": "0.36 eV, 9% of their mean size", "signs": "agree"}, "energy_over_that_at_4.6_Å_eV": {"rev-vdW-DF2": -0.44, "RPBE": -0.44, "BEEF-vdW": -0.43, "r²SCAN+rVV10": -0.47, "range": "0.04 eV, 9% of their mean size", "signs": "agree"}, "in_rev-vdW-DF2": {"move_off_the_site_Å": 1.81, "height_over_the_clean_face's_outermost_atoms_Å": -2.9, "nearest_neighbours_Å": {"Si": [1.81, 1.85, 1.85], "Zr": [2.2]}, "bader_charge_e": -2.15, "largest_move_of_a_film_atom_Å": 0.4, "it_and_its_neighbours_Å": "N 0.00 0.00 -2.90; Si -1.50 -0.34 -3.86; Si 1.24 -1.33 -2.59; Si 0.56 1.74 -2.59; Zr -0.55 -0.12 -0.77"}}, {"site_under_the_outermost_atoms_Å": 4.6, "the_guest_lies": "beside or over the vacancy, rather than in it", "formation_energy_eV": {"rev-vdW-DF2": 4.42, "RPBE": 4.77, "BEEF-vdW": 4.63, "r²SCAN+rVV10": 4.75, "range": "0.35 eV, 8% of their mean size", "signs": "agree"}, "in_rev-vdW-DF2": {"move_off_the_site_Å": 1.79, "height_over_the_clean_face's_outermost_atoms_Å": -2.91, "nearest_neighbours_Å": {"Si": [1.81, 1.81, 1.85], "Zr": [2.29]}, "bader_charge_e": -2.17, "largest_move_of_a_film_atom_Å": 0.31, "it_and_its_neighbours_Å": "N 0.00 0.00 -2.91; Si -0.34 -1.74 -3.32; Si -1.05 1.43 -3.32; Si 1.50 0.33 -1.89; Zr -1.20 -0.27 -0.97"}}], "doubts": ["Some of these results are doubtful; see the notes after them."], "notes_on_the_results": {"doubts": ["The state at 1.1 Å isn't the lowest that was found. A structure with one of the film's atoms moved by over 1.5 Å lies 0.33 eV lower, in rev-vdW-DF2 on the structures' mesh, and such structures weren't sought for themselves."]}, "run_times": ["rev-vdW-DF2 single points on a crystal at several volumes in VASP, 2 runs (2 to 6 atoms): 289 to 877 s each on 16 vCPUs (AMD EPYC, Intel Xeon).", "RPBE single points on a crystal at several volumes in VASP, 2 runs (2 to 6 atoms): 52 to 248 s each on 16 vCPUs (Intel Xeon).", "BEEF-vdW single points on a crystal at several volumes in VASP, 2 runs (2 to 6 atoms): 356 to 932 s each on 16 vCPUs (Intel Xeon).", "r²SCAN+rVV10 single points on a crystal at several volumes in VASP, 2 runs (2 to 6 atoms): 272 to 2,069 s each on 16 vCPUs (AMD EPYC).", "a search with the learned potential PET-MAD, 4 runs (48 atoms): 36 to 72 s each on 16 vCPUs (AMD EPYC, Intel Xeon).", "rev-vdW-DF2 relaxation of a slab in VASP, with the learned potential PET-MAD choosing the steps, 7 runs (48 atoms): 374 to 855 s each on 16 vCPUs (AMD EPYC, Intel Xeon).", "rev-vdW-DF2 single point on a slab in VASP, with Bader's charges by critic2, 4 runs (48 atoms): 429 to 558 s each on 16 vCPUs (AMD EPYC, Intel Xeon).", "RPBE, BEEF-vdW and r²SCAN+rVV10 single points on a slab in VASP, 4 runs (48 atoms): 1,363 to 1,814 s each on 16 vCPUs (AMD EPYC, Intel Xeon).", "rev-vdW-DF2 test for spin in VASP, 4 runs (48 atoms): 789 to 939 s each on 16 vCPUs (AMD EPYC, Intel Xeon).", "rev-vdW-DF2 relaxation of a molecule, and its single points in four functionals, in VASP, 2 runs (2 to 4 atoms): 132 to 197 s each on 16 vCPUs (AMD EPYC, Intel Xeon)."]}